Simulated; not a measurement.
{"formula": "Sc2MnIr3", "space_group": "P6_3/mmc", "property": "Bader charges", "method": {"name": "r²SCAN, with Bader's analysis of the density", "program": "our DFT code", "known_error": "In our tests on over 100 crystals, our DFT code's and VASP's mean charges of an element differed by 0.01 e in the median, and by about 0.3 e at most, in perchlorates, where our DFT code's match a calculation with all the electrons."}, "notes": ["A Bader charge is not an oxidation state: in a salt it's usually smaller, and in an alloy it also counts how the atoms share the space.", "Our own script averages the atoms' charges, and gives any maximum of the density on a bond between two like atoms of a non-metal or metalloid to those atoms.", "Electrons between the atoms, as in an electride, count as an atom's unless the density has a maximum there.", "The values leave out spin–orbit coupling.", "The remaining notes are on the crystal's structure and ground state.", "r²SCAN can give a metal moments that are too large, or that the real one lacks, and can choose the wrong order."], "caution": "The crystal's structure or ground state is in some doubt; see the notes after the results.", "values": {"mean_charges_e": {"Sc": 1.63, "Mn": 0.6, "Ir": -1.28}, "mean_basin_volumes_Å3": {"Sc": 10.7, "Mn": 11.5, "Ir": 21.6}}, "structure": {"cell": {"a": 5.317, "c": 7.966}, "sites": [["Sc", "4f", "1/3", "2/3", 0.064], ["Mn", "2a", 0, 0, 0], ["Ir", "6h", 0.8295, 0.659, 0.25]], "relaxed_in": "r²SCAN", "starting_structure": "a calculated one from the Open Quantum Materials Database"}, "ground_state": {"method": "r²SCAN", "program": "our DFT code", "energy_above_hull_meV_per_atom": 74, "magnetic_order": "antiferromagnetic"}, "notes_on_the_results": {"notes": ["The remaining notes are on the crystal's structure and ground state.", "A non-collinear magnetic order, of which none was calculated, is likely to be lower.", "In its magnetic order, a distortion shifts atoms by up to 0.02 Å, which is averaged out in the structure that is given."]}, "run_times": {"this_property": ["Our DFT code, r²SCAN single point with Bader charges (24 atoms, 400 k-points, spin-polarised): 2.2 min on 16 vCPUs (AMD EPYC)."]}}